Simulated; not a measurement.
{"formula": "PaPuMoO6", "space_group": "P-31c", "property": "band gap", "method": {"name": "HSE06, without phonons or spin–orbit coupling", "program": "dft", "known_error": "We have no test on such magnets, and in our tests on four magnetic dioxides of actinides HSE06 missed the measured gap by 0.3 eV on average."}, "notes": ["The least direct gap is taken within one spin.", "HSE06's band edges were sought on its k-mesh, at points where the ground state's bands lie at or near their edges, and where its own levels pointed to a narrower gap. So a place that symmetry doesn't fix is usually taken from those bands, and is only rough.", "HSE06 with spin–orbit coupling isn't set up here for magnets.", "Spin–orbit coupling, which is left out, splits a partly filled f shell, and may change this gap markedly.", "Coordinates of k are in the reciprocal axes of the conventional cell.", "The remaining notes are on the crystal's structure and ground state.", "Few compounds of Pa have been made, so a missing competing phase is likelier than usual.", "A partly filled 5f shell has several states in r²SCAN, and a calculation can end in one that is up to 0.1 eV per atom above the lowest, with another gap and another ranking of the magnetic orders.", "r²SCAN puts the filled 5f levels of plutonium too high and the empty ones too low, so the real gap may be much wider than r²SCAN's, as it was by 1.5 to 2 eV in our tests of three dioxides.", "The ground state's two gaps alone don't show whether spin–orbit coupling has inverted the bands.", "r²SCAN can choose the wrong magnetic order, or give one to a crystal that really has none."], "caution": "Some of these results are doubtful; see the notes after them.", "values": {"band_gap_eV": 0.92, "gap_type": "indirect", "valence_top_at": "near k = (0.25, 0, 0)", "conduction_bottom_at": "Γ", "least_direct_gap_eV": 1.02, "least_direct_gap_at": "near k = (0.25, 0, 0)", "band_gap_with_spin_orbit_eV": null}, "structure": {"cell": {"a": 5.506, "c": 9.821}, "sites": [["Pa", "2c", "1/3", "2/3", 0.25], ["Pu", "2b", 0, 0, 0], ["Mo", "2d", "2/3", "1/3", 0.25], ["O", "12i", 0.0169, 0.3505, 0.6357]], "relaxed_in": "r²SCAN", "starting_structure": "a calculated one from the Alexandria database"}, "ground_state": {"method": "r²SCAN", "program": "dft", "energy_above_hull_meV_per_atom": 189, "band_gap_eV": 0.12, "band_gap_with_spin_orbit_eV": 0.25, "magnetic_order": "ferromagnetic"}, "notes_on_the_results": {"notes": ["Both edges belong to the majority spin.", "HSE06 can hold up moments and open a false gap in a compound of a 4d or 5d metal that is really a metal, as many ruthenates and molybdates are.", "The remaining notes are on the crystal's structure and ground state.", "The ground state's moments on plutonium are the spins alone, without the orbital moments that spin–orbit coupling brings. The real moments on plutonium, and their order, may be quite different, or they may vanish."]}, "run_times": {"this_property": ["HSE06 single point with band energies, 3 runs (18 atoms, 48 k-points, spin-polarised): from 2.7 min (bands at 1 k-point) to 13 min (bands at 4 k-points) on 16 vCPUs, summing to 20 min.", "PBEsol+U single point, 2 runs (18 atoms, 12 k-points, spin-polarised): 15 to 69 s each on 4 vCPUs (AMD EPYC).", "PBEsol+U search for the lowest filling of the orbitals (18 atoms, 12 k-points, spin-polarised, light settings): 3.5 min on 4 vCPUs (AMD EPYC).", "Together these used 5.8 vCPU-hours."]}}